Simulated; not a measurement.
{"formula": "Ba4Cu3Ge20", "space_group": "Pm-3n", "property": "the elastic constants, and the bulk, shear and Young's moduli, in a hybrid", "method": {"name": "small strains in a hybrid, starting from the crystal as relaxed in B3LYP", "program": "dft", "run_in": "B3LYP", "as_run": ["The DFT code strained the relaxed crystal in B3LYP. Its stresses are corrected for a coarse k-mesh by runs of r²SCAN. r²SCAN has next to no gap there, so that correction is rough. With unscreened exchange a metal's shear constants may be further off. In our tests of HSE06 on six metals, a third fewer k-points along each axis of the coarse mesh moved the bulk modulus by up to 1% and the shear modulus by up to 17%."], "by_quantity": ["elastic constant C₁₁, elastic constant C₁₂, elastic constant C₁₃, elastic constant C₃₃, elastic constant C₄₄, elastic constant C₆₆, isotropic Poisson's ratio, isotropic shear modulus, isotropic Young's modulus: B3LYP; perhaps far from converged in the k-mesh"], "in_general": "The crystal is strained slightly along each independent direction, in the hybrid that relaxed it and its own magnetic order. Each cell's atoms are relaxed on a coarse k-mesh, and r²SCAN's change of stress on a fine one corrects for that, except in a magnetic or correlated insulator, or where a strain nearly closes r²SCAN's gap. The moduli are Hill's means at 0 K. The DFT code relaxes the crystal and each strained cell's atoms, and gives the stresses. Our own scripts combine them and fit the constants.", "caveats": ["A hybrid's shear constants of a metal may be far from converged on this k-mesh, and any instability may be the mesh's. In one test in PBE0, C₁₁ − C₁₂ ran from −29 to +86 GPa over five meshes.", "Those differ slightly, which adds to the error of any difference between the runs, and can by itself fail a check."]}, "caution": "Some of these results are doubtful; see the notes after them.", "structure": {"cell": {"a": 10.922}, "sites": [["Ba", "2a", 0, 0, 0], ["Ba", "6c", 0.25, 0, 0.5], ["Cu", "6d", 0.25, 0.5, 0], ["Ge", "16i", 0.183, 0.183, 0.183], ["Ge", "24k", 0, 0.1188, 0.3147]], "relaxed_in": "B3LYP", "starting_structure": "a measured one from the Crystallography Open Database"}, "values": {"bulk_modulus_in_GPa": 52, "shear_modulus_in_GPa": 21, "Young's_modulus_in_GPa": 56}, "notes_on_the_results": {"notes": ["The DFT code strained the relaxed crystal in B3LYP. Its stresses are corrected for a coarse k-mesh by runs of r²SCAN. r²SCAN has next to no gap there, so that correction is rough. With unscreened exchange a metal's shear constants may be further off. In our tests of HSE06 on six metals, a third fewer k-points along each axis of the coarse mesh moved the bulk modulus by up to 1% and the shear modulus by up to 17%.", "Elastic constants in GPa (atoms relaxed under strains of about 2%): C₁₁ = 72.9, C₁₂ = 42.2, C₄₄ = 25.9.", "A polycrystal, by Hill's mean: bulk modulus 52.4 GPa, shear modulus 21.0 GPa, Young's modulus 55.7 GPa, Poisson's ratio 0.32.", "A strain moves atoms by up to 0.21 Å, so a constant may depend on the strain's size.", "Held at B3LYP's lattice and not its own, and with its atoms relaxed, r²SCAN gives a bulk modulus of 47.1 GPa and a shear modulus of 27.6 GPa."]}, "run_times": {"this_calculation": ["r²SCAN relaxation in a fixed cell for the elastic constants, 3 runs (54 atoms, 6×6×6 k-mesh): from 12 min (4 steps) to 98 min (9 steps) on 16 vCPUs, summing to 2.6 h.", "B3LYP relaxation in a fixed cell for the elastic constants, 2 runs (54 atoms, 4 k-points): 58 s (4 steps) and 2.1 min (5 steps) on 32 vCPUs.", "r²SCAN single point for the elastic constants, 2 runs (54 atoms, 4 k-points): 47 s each on 4 vCPUs (Intel Xeon).", "r²SCAN single point for the elastic constants, 2 runs (54 atoms, 6×6×6 k-mesh): 5.0 to 9.8 min each on 16 vCPUs (AMD EPYC).", "Together these used 48 vCPU-hours."]}}